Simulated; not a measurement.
{"case": "Ge in place of Si at the interface of NiSi₂(001) on Si(001)", "method": "The results below are calculated by density functional theory, and not measured. Each follows the name of its functional. The learned potential PET-MAD relaxed 227 starting structures. From its lowest, r²SCAN in our DFT code (PAW, 500 eV, Gaussian smearing of 0.1 eV) relaxed 10 to 0.02 eV/Å on a shifted 3×3 k-mesh, and gave the listed sites' values on 6×6. The slab has a dipole correction. Its two ends are held, at the distance that PET-MAD's relaxation or else the clean cell gave, unless r²SCAN's stress across it was over 0.3 GPa and so reset that. HSE06, also in our DFT code, ran on the whole cell at r²SCAN's structures. Its value is its difference from r²SCAN on 4×4, added to r²SCAN's. Taking that on 3×3 instead moves the energies and shifts that are given by up to 0.01 eV. For 4 of HSE06's sites our DFT code warned that a state with a gap or unpaired electrons might lie lower, which wasn't pursued. Band edges are the bulk crystal's in the same functional, placed in the cell by the potential at its atoms. For the lower density, only each region's lowest site, and any undistorted rival of a distorted one, were relaxed again by r²SCAN in a wider cell, with spin where they had it and values on 3×3. The meshes leave a change of under about 0.03 eV between the densities unresolved. A site has spin only where a moment is given. Nothing has spin–orbit coupling.", "check_against_measurements": "This method failed its check against measurements: r²SCAN missed 14 segregation and partition energies at silicides and germanides by 0.46 eV (root mean square), against 0.28 eV for guessing zero, though nearly all of those rest on one study each and about half weren't at equilibrium. Its shifts at the lowest site missed 22 measured changes in the effective barrier, mostly at unknown densities of dopant, by 0.26 eV, against 0.29 eV for guessing no change, and had the right sign for only 11 of the 15 that were 0.1 eV or more. No measurement tested the segregation energy from the semiconductor's interior, which site is lowest, the barriers themselves, or any value in HSE06 or at the lower density.", "numerical_checks": "In 24 cases at contacts, r²SCAN single points in VASP came within 0.08 eV of our DFT code's for one segregation energy each and any shift, and a finer k-mesh moved those by up to 0.04 eV. A longer search found no lower site for that energy but for a form of Se in Si that only a dense sheet can take. A slab thinner by a fifth moved four dopants' energies at one contact by up to 0.07 eV from the semiconductor's interior and 0.13 eV from the metal's.", "limits": "This is one ordered interface at 0 K, with one dopant atom in each cell. It has no steps, dislocations, vacancies, clusters or second phases, which can dominate a real sample, and nothing tests whether so much of the dopant would dissolve.", "interface": "Calculated figures here are r²SCAN's, unless another method is named. NiSi₂ (fluorite type, space group Fm-3m, with a = 5.39 Å before straining) is laid with its (001) face on Si(001), and its [1 0 0] direction along the semiconductor's [1 0 0]. The semiconductor has r²SCAN's own lattice, and the contact is strained to fit it, by +1.1% both along that direction and across it. The Si ends in a plane of 4 Si, with 2 bonds between those atoms. The next plane has 4 Ni, and the one over it 8 Si. The bonds from the semiconductor to the contact, up to 1.2 times the sum of the covalent radii, are 12 Si–Ni of 2.35 to 2.36 Å and 4 Si–Si of 2.52 Å. Each Ni atom at the interface has seven Si neighbours. The slab has 30 Å of the semiconductor under 16 Å of the contact. The contact's far face is held on the strained crystal's sites, and is bare. Hydrogen closes every bond of the semiconductor's far face. The learned potential PET-MAD searched over where each crystal ends and how the two lie, with single atoms of Ni and Si added or removed, and r²SCAN relaxed 7 of its lowest structures. The lowest of those was taken. Short anneals with that potential then found no lower arrangement of the same atoms. The search may have missed a lower structure, and kept only abrupt ones, so any mixing or further reaction of the two crystals is left out. The structure wasn't compared with a measured one.", "definitions": "The segregation energy is that of the cell with Ge on the lowest site found at the interface, less that with it on the lowest found in one side's interior, both in place of Si. It is negative where the dopant prefers the interface, which reaches from about 3.8 Å under the boundary to 3.8 Å over it. The boundary is the height at which Si, below, meets NiSi₂. The energies in sites count from that lowest site at the interface. Every cell is neutral and has one dopant, so in an interior too the dopants form a sheet. Its carriers can pass to the other side, 1 to 2 nm away, so that reference isn't a bulk crystal's at a set Fermi level. The shift is the doped cell's barrier for electrons less the clean cell's, from the electrostatic potential at the deep atoms of each side, so that it includes any band bending in the first 1 to 2 nm. The barrier for holes changes by as much the other way. A barrier lies between the Fermi level and a band edge of bulk Si, and is negative where the Fermi level is in that band. Ge was also tried in place of Ni or as an interstitial, with DFT only where the potential put that near the lowest. Sites that replace different atoms are compared at the chemical potentials that the crystals Si and NiSi₂ set.", "dopant_density_in_1e14_per_cm2": 1.69, "segregation_energy_eV": {"from the interior of Si": {"r2SCAN": 0.0, "HSE06": 0.0}, "from the interior of NiSi₂": {"r2SCAN": -0.56, "HSE06": -0.48}}, "electron_barrier_shift_eV": {"r2SCAN": -0.01, "HSE06": -0.01}, "lowest_site_at_the_interface": {"relaxed_in": "r2SCAN", "place": "the third atomic layer of Si", "sort": "in place of Si", "height_over_the_boundary_A": -3.1, "neighbours": "4 Si at 2.38 to 2.40 Å", "replaces_atom": 90}, "partition_energy_eV": {"inside NiSi₂ less inside Si": {"r2SCAN": 0.56, "HSE06": 0.47}}, "barriers_eV": {"r2SCAN": {"clean": {"for electrons": 0.22, "for holes": 0.56}, "doped": {"for electrons": 0.21, "for holes": 0.57}}, "HSE06": {"clean": {"for electrons": 0.33, "for holes": 0.82}, "doped": {"for electrons": 0.32, "for holes": 0.83}}}, "at_a_lower_density_in_r2SCAN": {"dopant_density_in_1e14_per_cm2": 0.84, "segregation_energy_eV": {"from the interior of Si": 0.0, "from the interior of NiSi₂": -0.55}, "electron_barrier_shift_eV": -0.01, "neighbours_at_the_interface": "4 Si at 2.38 to 2.40 Å"}, "sites": [{"relaxed_in": "r2SCAN", "place": "the interior of Si", "sort": "in place of Si", "height_over_the_boundary_A": -16.7, "neighbours": "4 Si at 2.39 Å", "replaces_atom": 43, "counts_as_the_interface": false, "energy_eV": {"r2SCAN": 0.0, "HSE06": 0.0}}, {"relaxed_in": "r2SCAN", "place": "the seventh atomic layer of Si", "sort": "in place of Si", "height_over_the_boundary_A": -8.6, "neighbours": "4 Si at 2.39 Å", "replaces_atom": 60, "counts_as_the_interface": false, "energy_eV": {"r2SCAN": 0.0}}, {"relaxed_in": "r2SCAN", "place": "the third atomic layer of Si", "sort": "in place of Si", "height_over_the_boundary_A": -3.2, "neighbours": "4 Si at 2.38 to 2.41 Å", "replaces_atom": 86, "counts_as_the_interface": true, "energy_eV": {"r2SCAN": 0.03, "HSE06": 0.04}, "electron_barrier_shift_eV": {"r2SCAN": -0.03, "HSE06": -0.03}}, {"relaxed_in": "r2SCAN", "place": "the third atomic layer of Si", "sort": "in place of Si", "height_over_the_boundary_A": -3.1, "neighbours": "4 Si at 2.38 to 2.40 Å", "replaces_atom": 90, "counts_as_the_interface": true, "energy_eV": {"r2SCAN": 0.0, "HSE06": 0.0}, "electron_barrier_shift_eV": {"r2SCAN": -0.01, "HSE06": -0.01}}, {"relaxed_in": "r2SCAN", "place": "the second atomic layer of Si", "sort": "in place of Si", "height_over_the_boundary_A": -1.8, "neighbours": "4 Si at 2.38 to 2.43 Å and 1 Ni at 2.45 Å", "replaces_atom": 87, "counts_as_the_interface": true, "energy_eV": {"r2SCAN": 0.13}, "electron_barrier_shift_eV": {"r2SCAN": -0.05}}, {"relaxed_in": "r2SCAN", "place": "the first atomic layer of Si", "sort": "in place of Si", "height_over_the_boundary_A": -0.7, "neighbours": "4 Si at 2.41 to 2.63 Å and 2 Ni at 2.43 Å", "replaces_atom": 88, "counts_as_the_interface": true, "energy_eV": {"r2SCAN": 0.28}, "electron_barrier_shift_eV": {"r2SCAN": -0.03}}, {"relaxed_in": "r2SCAN", "place": "the interior of NiSi₂", "sort": "in place of Si", "height_over_the_boundary_A": 9.7, "neighbours": "4 Ni at 2.36 to 2.39 Å and 2 Si at 2.66 to 2.67 Å", "replaces_atom": 132, "counts_as_the_interface": false, "energy_eV": {"r2SCAN": 0.56, "HSE06": 0.48}}], "change_in_an_electrons_potential_energy": {"about": "In r²SCAN, with the dopant on that lowest site: the median over the other atoms in slices of 4 Å, against the deep atoms of Si.", "height_over_the_boundary_A": [-30, -26, -22, -18, -14, -10, -6, -2, 2, 6, 10, 14, 16], "eV": [0.0, 0.0, 0.0, 0.0, 0.0, 0.0, 0.0, 0.01, 0.01, 0.01, 0.01, 0.01, 0.01]}, "structures": {"about": "Cartesian positions in Å, both relaxed in r²SCAN. The doped one has the lowest site at the interface, and began from PET-MAD's relaxed structure. Atoms count from 1.", "cell": [[7.6993, 0.0, 0.0], [0.0, 7.6993, 0.0], [0.0, 0.0, 61.0305]], "boundary_z": 38.14, "held_atoms": [1, 2, 9, 10, 17, 18, 25, 26, 33, 34, 35, 36, 37, 38, 39, 40, 138, 139, 140, 150, 151, 152, 162, 163, 164, 174, 175, 176], "clean": ["Si 1.605 5.766 7.875", "Si 1.954 7.692 9.158", "Si 3.874 3.843 10.519", "Si 3.837 5.768 11.878", "Si 5.762 1.918 13.238", "Si 5.764 3.843 14.598", "Si 7.689 7.693 15.960", "Si 7.689 1.918 17.321", "Si 1.605 1.918 7.873", "Si 1.954 3.842 9.160", "Si 3.874 7.692 10.517", "Si 3.837 1.917 11.878", "Si 5.762 5.768 13.238", "Si 5.764 7.693 14.599", "Si 7.689 3.843 15.959", "Si 7.689 5.768 17.320", "Si 5.455 5.767 7.873", "Si 5.803 7.692 9.158", "Si 0.024 3.843 10.519", "Si 7.687 5.768 11.878", "Si 1.912 1.918 13.238", "Si 1.915 3.843 14.598", "Si 3.840 7.693 15.960", "Si 3.839 1.918 17.321", "Si 5.455 1.919 7.874", "Si 5.803 3.843 9.160", "Si 0.025 7.692 10.517", "Si 7.687 1.918 11.877", "Si 1.912 5.768 13.238", "Si 1.915 7.693 14.599", "Si 3.840 3.843 15.959", "Si 3.839 5.768 17.320", "H 0.132 5.765 7.675", "H 2.170 5.764 6.501", "H 2.172 1.920 6.500", "H 0.132 1.916 7.671", "H 3.982 5.768 7.669", "H 6.023 5.765 6.500", "H 3.982 1.919 7.673", "H 6.021 1.920 6.501", "Si 1.915 5.768 18.681", "Si 1.914 7.693 20.042", "Si 3.839 3.845 21.403", "Si 3.839 5.769 22.766", "Si 5.764 1.919 24.123", "Si 5.764 3.841 25.486", "Si 7.689 -0.001 26.847", "Si 7.689 1.920 28.216", "Si 1.914 5.770 29.558", "Si 1.915 7.683 30.930", "Si 3.839 3.857 32.290", "Si 1.915 1.919 18.682", "Si 1.914 3.844 20.042", "Si 3.839 7.692 21.403", "Si 3.839 1.919 22.762", "Si 5.764 5.769 24.128", "Si 5.764 7.696 25.486", "Si 7.689 3.841 26.847", "Si 7.689 5.769 28.200", "Si 1.914 1.920 29.580", "Si 1.915 3.857 30.930", "Si 3.839 7.684 32.290", "Si 5.764 5.768 18.681", "Si 5.764 7.692 20.042", "Si 7.689 3.845 21.403", "Si 7.689 5.769 22.766", "Si 1.914 1.919 24.123", "Si 1.914 3.841 25.486", "Si 3.839 -0.001 26.847", "Si 3.839 1.920 28.216", "Si 5.764 5.770 29.558", "Si 5.764 7.683 30.930", "Si 7.689 3.857 32.290", "Si 5.764 1.919 18.682", "Si 5.764 3.844 20.042", "Si 7.689 7.692 21.403", "Si 7.689 1.919 22.762", "Si 1.914 5.769 24.128", "Si 1.914 7.696 25.486", "Si 3.839 3.841 26.847", "Si 3.839 5.769 28.200", "Si 5.764 1.920 29.580", "Si 5.764 3.857 30.930", "Si 7.689 7.684 32.290", "Si 3.840 5.770 33.678", "Si 5.764 1.921 34.971", "Si 5.764 3.827 36.367", "Si 7.689 0.737 37.565", "Si 3.839 1.921 33.624", "Si 5.764 5.771 35.049", "Si 5.764 0.015 36.367", "Si 7.689 3.105 37.565", "Si 7.689 5.770 33.678", "Si 1.915 1.921 34.971", "Si 1.915 3.827 36.367", "Si 3.840 0.737 37.565", "Si 7.689 1.921 33.624", "Si 1.915 5.771 35.049", "Si 1.915 0.015 36.367", "Si 3.840 3.104 37.565", "Ni 1.915 0.035 38.733", "Si 3.840 7.684 39.985", "Si 1.915 1.921 40.026", "Ni 7.689 5.771 41.336", "Si 1.915 5.771 42.599", "Si 7.689 7.688 42.652", "Ni 5.764 3.857 43.964", "Ni 1.915 3.807 38.733", "Si 3.840 3.857 39.985", "Si 1.915 5.770 39.889", "Ni 7.689 1.921 41.373", "Si 1.915 1.921 42.646", "Si 7.689 3.854 42.652", "Ni 5.764 7.684 43.964", "Ni 5.764 0.035 38.733", "Si 7.689 7.684 39.985", "Si 5.764 1.921 40.026", "Ni 3.840 5.771 41.336", "Si 5.764 5.771 42.599", "Si 3.840 7.688 42.652", "Ni 1.915 3.857 43.964", "Ni 5.764 3.807 38.733", "Si 7.689 3.857 39.985", "Si 5.765 5.770 39.889", "Ni 3.840 1.921 41.373", "Si 5.764 1.921 42.646", "Si 3.840 3.854 42.652", "Ni 1.915 7.684 43.964", "Si 7.689 3.852 45.272", "Si 5.765 5.771 45.273", "Ni 3.840 1.921 46.573", "Si 5.765 1.921 47.893", "Si 3.840 3.845 47.899", "Ni 1.915 -0.001 49.179", "Si 3.840 7.697 50.515", "Si 1.915 1.921 50.517", "Ni 7.690 5.771 51.781", "Si 1.915 5.771 53.204", "Si 7.689 7.696 53.204", "Ni 5.765 3.846 54.531", "Si 7.689 7.689 45.272", "Si 5.764 1.921 45.265", "Ni 3.840 5.771 46.588", "Si 5.765 5.771 47.899", "Si 3.840 7.696 47.899", "Ni 1.915 3.843 49.179", "Si 3.840 3.844 50.515", "Si 1.915 5.771 50.514", "Ni 7.690 1.921 51.784", "Si 1.915 1.921 53.204", "Si 7.689 3.846 53.204", "Ni 5.765 7.695 54.531", "Si 3.840 3.852 45.272", "Si 1.915 5.771 45.273", "Ni 7.689 1.921 46.573", "Si 1.915 1.921 47.893", "Si 7.689 3.845 47.899", "Ni 5.765 -0.001 49.179", "Si 7.689 7.697 50.515", "Si 5.765 1.921 50.517", "Ni 3.840 5.771 51.781", "Si 5.765 5.771 53.204", "Si 3.840 7.696 53.204", "Ni 1.915 3.846 54.531", "Si 3.840 7.689 45.272", "Si 1.915 1.921 45.265", "Ni 7.689 5.771 46.588", "Si 1.915 5.771 47.899", "Si 7.689 7.696 47.899", "Ni 5.765 3.843 49.179", "Si 7.689 3.844 50.515", "Si 5.765 5.771 50.514", "Ni 3.840 1.921 51.784", "Si 5.765 1.921 53.204", "Si 3.840 3.846 53.204", "Ni 1.915 7.695 54.531"], "doped": ["Si 1.605 5.766 7.814", "Si 1.954 7.692 9.097", "Si 3.874 3.843 10.460", "Si 3.837 5.768 11.819", "Si 5.762 1.918 13.180", "Si 5.763 3.843 14.542", "Si 7.688 7.693 15.905", "Si 7.687 1.919 17.267", "Si 1.605 1.918 7.812", "Si 1.954 3.842 9.099", "Si 3.874 7.692 10.458", "Si 3.837 1.917 11.819", "Si 5.762 5.768 13.180", "Si 5.763 7.693 14.543", "Si 7.688 3.843 15.904", "Si 7.687 5.768 17.266", "Si 5.455 5.767 7.812", "Si 5.803 7.692 9.097", "Si 0.025 3.843 10.459", "Si 7.687 5.768 11.819", "Si 1.912 1.918 13.181", "Si 1.914 3.843 14.542", "Si 3.839 7.693 15.904", "Si 3.838 1.919 17.267", "Si 5.455 1.919 7.814", "Si 5.803 3.843 9.100", "Si 0.024 7.692 10.457", "Si 7.686 1.918 11.819", "Si 1.912 5.768 13.181", "Si 1.914 7.693 14.543", "Si 3.839 3.843 15.904", "Si 3.838 5.768 17.266", "H 0.132 5.765 7.614", "H 2.170 5.764 6.440", "H 2.172 1.920 6.439", "H 0.132 1.916 7.610", "H 3.982 5.768 7.608", "H 6.023 5.765 6.440", "H 3.982 1.919 7.612", "H 6.021 1.920 6.440", "Si 1.913 5.769 18.628", "Si 1.912 7.693 19.990", "Si 3.837 3.845 21.353", "Si 3.836 5.770 22.716", "Si 5.761 1.920 24.074", "Si 5.761 3.843 25.438", "Si 7.684 -0.001 26.802", "Si 7.683 1.922 28.169", "Si 1.910 5.771 29.516", "Si 1.910 7.690 30.882", "Si 3.831 3.853 32.249", "Si 1.913 1.919 18.629", "Si 1.913 3.845 19.990", "Si 3.837 7.694 21.353", "Si 3.836 1.920 22.714", "Si 5.762 5.770 24.078", "Si 5.761 7.697 25.438", "Si 7.684 3.843 26.801", "Si 7.684 5.770 28.158", "Si 1.911 1.921 29.528", "Si 1.911 3.852 30.882", "Si 3.830 7.691 32.250", "Si 5.762 5.769 18.628", "Si 5.762 7.693 19.991", "Si 7.687 3.845 21.353", "Si 7.687 5.769 22.716", "Si 1.912 1.921 24.076", "Si 1.911 3.843 25.440", "Si 3.838 -0.001 26.801", "Si 3.839 1.921 28.169", "Si 5.760 5.771 29.519", "Si 5.760 7.685 30.893", "Si 7.691 3.853 32.249", "Si 5.762 1.919 18.629", "Si 5.762 3.845 19.991", "Si 7.687 7.694 21.353", "Si 7.687 1.920 22.713", "Si 1.912 5.770 24.080", "Si 1.911 7.698 25.441", "Si 3.837 3.843 26.802", "Si 3.836 5.771 28.157", "Si 5.761 1.922 29.539", "Si 5.760 3.858 30.893", "Si 7.690 7.691 32.250", "Si 3.808 5.771 33.625", "Si 5.757 1.923 34.943", "Si 5.759 3.807 36.359", "Si 7.688 0.741 37.554", "Si 3.830 1.922 33.595", "Ge 5.760 5.773 35.017", "Si 5.762 0.038 36.359", "Si 7.687 3.106 37.554", "Si 7.711 5.773 33.624", "Si 1.908 1.922 34.948", "Si 1.910 3.829 36.346", "Si 3.832 0.740 37.554", "Si 7.685 1.923 33.595", "Si 1.910 5.772 35.023", "Si 1.912 0.016 36.347", "Si 3.830 3.105 37.554", "Ni 1.910 0.034 38.719", "Si 3.834 7.686 39.975", "Si 1.910 1.923 40.013", "Ni 7.684 5.773 41.326", "Si 1.910 5.773 42.591", "Si 7.685 7.690 42.644", "Ni 5.761 3.859 43.956", "Ni 1.909 3.812 38.719", "Si 3.833 3.859 39.974", "Si 1.910 5.773 39.880", "Ni 7.686 1.923 41.363", "Si 1.910 1.923 42.638", "Si 7.685 3.856 42.644", "Ni 5.760 7.687 43.957", "Ni 5.759 0.038 38.723", "Si 7.686 7.687 39.974", "Si 5.760 1.922 40.018", "Ni 3.835 5.772 41.326", "Si 5.760 5.773 42.591", "Si 3.835 7.689 42.644", "Ni 1.911 3.859 43.957", "Ni 5.759 3.807 38.723", "Si 7.685 3.861 39.974", "Si 5.759 5.772 39.880", "Ni 3.833 1.923 41.363", "Si 5.760 1.923 42.637", "Si 3.835 3.855 42.644", "Ni 1.911 7.687 43.957", "Si 7.686 3.854 45.266", "Si 5.761 5.773 45.266", "Ni 3.837 1.923 46.567", "Si 5.762 1.922 47.888", "Si 3.837 3.847 47.894", "Ni 1.913 0.000 49.176", "Si 3.838 7.698 50.512", "Si 1.914 1.922 50.514", "Ni 7.689 5.771 51.780", "Si 1.915 5.771 53.204", "Si 7.689 7.696 53.204", "Ni 5.765 3.846 54.531", "Si 7.686 7.691 45.266", "Si 5.761 1.923 45.258", "Ni 3.837 5.772 46.582", "Si 5.762 5.772 47.894", "Si 3.838 7.698 47.894", "Ni 1.913 3.844 49.176", "Si 3.839 3.845 50.512", "Si 1.914 5.771 50.512", "Ni 7.689 1.922 51.783", "Si 1.915 1.921 53.204", "Si 7.689 3.846 53.204", "Ni 5.765 7.695 54.531", "Si 3.836 3.854 45.266", "Si 1.912 5.773 45.267", "Ni 7.686 1.923 46.567", "Si 1.912 1.922 47.888", "Si 7.687 3.846 47.894", "Ni 5.763 0.000 49.176", "Si 7.688 7.698 50.512", "Si 5.764 1.922 50.514", "Ni 3.839 5.771 51.780", "Si 5.765 5.771 53.204", "Si 3.840 7.696 53.204", "Ni 1.915 3.846 54.531", "Si 3.836 7.691 45.266", "Si 1.912 1.923 45.258", "Ni 7.686 5.772 46.582", "Si 1.912 5.772 47.894", "Si 7.687 7.698 47.894", "Ni 5.763 3.844 49.176", "Si 7.688 3.845 50.512", "Si 5.764 5.771 50.511", "Ni 3.839 1.922 51.783", "Si 5.765 1.921 53.204", "Si 3.840 3.846 53.204", "Ni 1.915 7.695 54.531"]}, "run_times": ["r²SCAN relaxation in our DFT code, 15 runs (176 to 352 atoms): 215 to 524 s each on 16 vCPUs (AMD EPYC).", "search of the dopant's sites with the learned potential PET-MAD (176 atoms): 751 s on 16 vCPUs (AMD EPYC).", "r²SCAN single point in our DFT code, 23 runs (176 to 352 atoms): 129 to 675 s each on 16 vCPUs (AMD EPYC).", "HSE06 single point in our DFT code, 5 runs (176 atoms): 557 to 759 s each on 60 vCPUs (Intel Xeon).", "HSE06 single point in our DFT code, 5 runs (176 atoms): 347 to 406 s each on 32 vCPUs (AMD EPYC).", "r²SCAN single point in our DFT code, 3 runs (352 atoms): 415 to 505 s each on 32 vCPUs (AMD EPYC).", "r²SCAN band edges of a bulk crystal in our DFT code, 2 runs (2 atoms): 5 s each on 16 vCPUs (AMD EPYC).", "HSE06 band edges of a bulk crystal in our DFT code (2 atoms): 7 s on 16 vCPUs (AMD EPYC)."]}